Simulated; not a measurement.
{"title": "H₂O breaking the Si–Si back bond of (*Si)₂SiF₂, on Si(100)-(2×1), with one H on each dimer atom (after 1 HF)", "sort": "cleavage of a back bond", "process": "chemical etching, by neutral molecules or atoms in a vacuum, with no ions, light or solvent", "equation": "(*Si)₂SiF₂ + H₂O(g) → (*Si)SiF₂(OH) + *SiH", "notation": "A star marks an atom that is bound to the rest of the solid, a dot a dangling bond, and (g) one molecule or atom in the gas.", "surface": "Si(100)-(2×1), with one H on each dimer atom. On the reacting Si atom, F took the place of H. The surface had already been through (*Si)₂(*SiH)SiF + HF(g) → (*Si)₂SiF₂ + *SiH₂. Each earlier step gave the lowest such product that a search found, whatever its barrier.", "molecules": ["H₂O, water"], "series": [{"series": "A molecule breaks one of a surface atom's bonds (the proton's relay: none; the surface: Si(100)-(2×1), with one H on each dimer atom; the site: 1; the bond: to *Si (a back bond); the atom's end groups: F₂; the atom's bonds to the solid: 2; the earlier steps: 1 × HF)", "what_changes": "the etchant", "here": "H₂O"}, {"series": "A molecule breaks one of a surface atom's bonds (the etchant: H₂O; the proton's relay: none; the atom's end groups: F₂; the atom's bonds to the solid: 2; the earlier steps: 1 × HF; the kind of bond: one to the solid)", "what_changes": "the surface and its site, and where an atom has unlike bonds the one that breaks", "here": "Si(100)-(2×1), with one H on each dimer atom; site 1; (*Si)₂SiF₂; bond to *Si (a back bond)"}, {"series": "A molecule breaks one of a surface atom's bonds (the etchant: H₂O; the proton's relay: none; the surface: Si(100)-(2×1), with one H on each dimer atom; the site: 1; the atom's end groups at first: F; the kind of bond: one to the solid; the earlier steps' gas: HF)", "what_changes": "the number of earlier steps on that atom, and where an atom has unlike bonds the one that breaks", "here": "1, (*Si)₂SiF₂, bond to *Si (a back bond)"}], "method": {"slab": "The slab was cut from the bulk crystal, with 7 atomic layers and an H-capped back. The lowest 2 layers and their H are held. For this record DFT relaxed all but the 32 held atoms of the slab's 82 (Si₅₆H₂₄F₂), in a periodic cell of 10.87 by 10.87 Å at 90° (1.18 nm²) that is 25 Å high.", "dft": "Plane-wave PAW DFT, with a cutoff of 570 eV (around which the plane waves fade out), a 2×2 mesh of k-points shifted from Γ by 0.5 and 0.5 of a step, Gaussian smearing of 0.01 eV and a dipole correction. Each gas is one molecule in a box, at the same cutoff. Structures were converged on r²SCAN+rVV10's own forces, to 0.03 eV/Å unless a doubt says otherwise, by our optimiser, in which a learned potential only chooses the next point. Each energy is then a single point with a search for lower electronic states, magnetic ones included. The values in HSE06-D3(BJ), rev-vdW-DF2, RPBE and ωB97M-V are such single points on r²SCAN+rVV10's structures, and not those methods' own minima or saddles. RPBE has no dispersion term, so can put a state that dispersion binds, as it does a large adsorbed molecule, far too high.", "search": "Paths were searched with the potential PET-MAD (PET-MAD-S 1.6, learned from r²SCAN without spin), with D3(BJ) added. From 2 choices of reacting atoms it relaxed 112 poses with the bonds half made, tried to climb from 16 of them to saddles, and drove the bonds from 10 other starts, and found 25 paths, repeats included. 3 of the lowest paths were then tried in DFT. The record gives one that runs downhill from the gas if there is one, and otherwise the lowest, preferring those without side reactions. Each saddle has a negative curvature in DFT, and was followed down on both sides. A lower path, or another reaction altogether, may exist. Any barrier between the gas and the path's start wasn't searched for in DFT. Beside those counts, a second search from 30 new starts, with another learned potential, offered DFT two further paths. The lowest product was also sought by a second search, from new starts.", "clusters": "A value “on a cluster” is the slab's in ωB97M-V, plus the named method's less ωB97M-V's on H14F2OSi6, which is cut from each structure around the reacting atoms, with H on its 11 cut bonds. A gas is its own cluster. Those runs are the DFT code's, all-electron and scalar-relativistic, with the functionals in x2c-TZVPPall with added diffuse functions, and with no counterpoise correction. CCSD(T) is on restricted Hartree–Fock orbitals, with a frozen core and frozen natural orbitals, in x2c-TZVPPall, and MP2 adds the step to x2c-QZVPPall with diffuse functions, without extrapolating. Whatever the cluster leaves out, such as most of a molecule's binding by dispersion, stays the hybrid's. As a test of the cut, the change from r²SCAN+rVV10 to ωB97M-V in the barrier differs by 0.04 eV between cluster and slab, or 3% of that value.", "zero_point_terms": "They are harmonic, from the vibrations of 12 atoms at and around the reacting bonds, with all the others held.", "warnings": "The optimiser's points go through the program's interface for dynamics, which can warn of a trajectory's energy whenever the search jumps to an unrelated structure. A real change of electronic state at a given structure shows against its single point, and is then listed as a doubt."}, "known_errors": ["Where 17 saddles from the same search were set against experiments, mostly for small molecules on silicon and metals, r²SCAN+rVV10's energy from the gas was off by 0.38 eV on average (70% of their mean size), and too low in 16. Against seven measured activation energies of eliminations from silanes, halodisilanes and germanes in the gas, r²SCAN+rVV10 with zero-point terms was off by 0.18 eV on average (8%), and missed our mark on the changes between like reactions (0.28 eV off, or about 100% of their mean size). On those molecules ωB97M-V (7%) and CCSD(T) (5%) met our marks. The highest step of one atom's removal didn't predict the measured activation energies of eight whole etches of Si and SiO₂, and missed our mark. Three of those, all by halogens or their atoms, had a stage for which no path to a stable product was found, and the other five were off by 0.8 eV on average (about 80%).", "In a random 44 steps with a whole barrier, a harder search from another seed moved that by a mean 0.04 eV (3%), and lowered no highest saddle by over 0.05 eV, but in two it found only a barrier 0.3 or 0.5 eV (5 or 48%) higher. Of eight with a partial or stray path, it lowered one by 1.05 eV (75% of those barriers' mean). Of 11 with no barrier, it gave a saddle in one. ", "Energies are electronic ones, extrapolated to no smearing, with no zero-point, thermal or entropy terms and no spin–orbit coupling. They hold for this slab and coverage, and the slab's size wasn't varied for this case.", "A surface that earlier steps prepared may not be in its lowest form. "], "doubts": ["This is the flat monohydride, whereas a wafer that was last cleaned in HF is rougher and richer in H."], "reacting_bonds": {"mechanism_searched": "The reacting Si atom gains OH, and the Si atom from which it parts gains H.", "site_and_mechanism": "directly", "bonds_to_form": ["Si49–O83", "Si48–H84"], "bonds_to_break": ["O83–H84", "Si49–Si48"]}, "outcome": "One saddle was found on the path.", "values": [{"quantity": "barrier", "definition": "The energy of the saddle less that of the path's start.", "eV": {"r²SCAN+rVV10": 1.24, "CCSD(T) on a cluster": 1.49, "HSE06-D3(BJ)": 1.22, "rev-vdW-DF2": 1.21, "RPBE": 1.29, "ωB97M-V": 1.4}, "agreement": "The slab's 4 methods with dispersion span 0.19 eV, or 15% of r²SCAN+rVV10's value.", "zero_point_term_to_add_eV": {"r²SCAN+rVV10": -0.03}}, {"quantity": "saddle's energy from the gas", "definition": "The energy of the saddle less that of the reactants apart. It's negative where the saddle lies below the gas's level.", "eV": {"r²SCAN+rVV10": 0.98, "CCSD(T) on a cluster": 1.24, "HSE06-D3(BJ)": 1.02, "rev-vdW-DF2": 1.01, "RPBE": 1.46, "ωB97M-V": 1.13}, "agreement": "The slab's 4 methods with dispersion agree on the sign, and span 0.15 eV, or 15% of r²SCAN+rVV10's value. RPBE, without dispersion, has the same sign as r²SCAN+rVV10.", "zero_point_term_to_add_eV": {"r²SCAN+rVV10": 0.03}}, {"quantity": "reverse barrier", "definition": "The energy of the saddle less that of the path's end.", "eV": {"r²SCAN+rVV10": 1.85, "CCSD(T) on a cluster": 2.12, "HSE06-D3(BJ)": 1.73, "rev-vdW-DF2": 1.74, "RPBE": 1.72, "ωB97M-V": 2.07}, "agreement": "The slab's 4 methods with dispersion span 0.34 eV, or 18% of r²SCAN+rVV10's value.", "zero_point_term_to_add_eV": {"r²SCAN+rVV10": 0.02}}, {"quantity": "largest rise", "definition": "Each method's own largest rise from one state to a later one, between the reactants and the products, among the states that it calculated. In r²SCAN+rVV10 it's from the path's start to the saddle.", "eV": {"r²SCAN+rVV10": 1.24, "CCSD(T) on a cluster": 1.49, "HSE06-D3(BJ)": 1.22, "rev-vdW-DF2": 1.21, "RPBE": 1.46, "ωB97M-V": 1.4}, "agreement": "The slab's 4 methods with dispersion span 0.19 eV, or 15% of r²SCAN+rVV10's value.", "zero_point_term_to_add_eV": {"r²SCAN+rVV10": -0.03}}, {"quantity": "adsorption energy", "definition": "The energy of the path's start less that of the reactants apart. It's negative where the gas binds, before it reacts. Only places near the reacting sites were searched.", "eV": {"r²SCAN+rVV10": -0.26, "CCSD(T) on a cluster": -0.25, "HSE06-D3(BJ)": -0.2, "rev-vdW-DF2": -0.19, "RPBE": 0.17, "ωB97M-V": -0.27}, "agreement": "The slab's 4 methods with dispersion agree on the sign, and span 0.08 eV, or 31% of r²SCAN+rVV10's value. RPBE, without dispersion, has the opposite sign to r²SCAN+rVV10.", "zero_point_term_to_add_eV": {"r²SCAN+rVV10": 0.06}}, {"quantity": "reaction energy", "definition": "The energy of the path's end less that of the reactants apart. It's negative where the step releases energy. The product is the minimum in which this path ends, and may not be the lowest.", "eV": {"r²SCAN+rVV10": -0.87, "CCSD(T) on a cluster": -0.88, "HSE06-D3(BJ)": -0.71, "rev-vdW-DF2": -0.73, "RPBE": -0.26, "ωB97M-V": -0.94}, "agreement": "The slab's 4 methods with dispersion agree on the sign, and span 0.23 eV, or 26% of r²SCAN+rVV10's value. RPBE, without dispersion, has the same sign as r²SCAN+rVV10.", "zero_point_term_to_add_eV": {"r²SCAN+rVV10": 0.02}}], "rate_constants": {"about": "log₁₀ of rates in s⁻¹ over one saddle at one site, by harmonic transition-state theory. Each takes its method's energies, and r²SCAN+rVV10's quantum vibrations of the atoms that the zero-point terms cover, with those under 50 cm⁻¹ raised to that. The spread is that of the methods with dispersion. It isn't the whole error, since tunnelling, other paths, anharmonic motion and the other atoms' entropy are left out. None is given where a barrier is too low for the theory, or from a molecule that the method binds by under 3kT. They haven't been checked against measurements, and aren't rates of growth or etching.", "tables": [{"of": "From the gas over the saddle. It's for a free site and an ideal gas at 1 Torr, and holds while adsorbed molecules mostly desorb again. None is given where they would mostly fill the site.", "rates": [{"celsius": 25, "log10_per_second": {"r²SCAN+rVV10": -14.7, "CCSD(T) on a cluster": -19.2, "HSE06-D3(BJ)": -15.4, "rev-vdW-DF2": -15.3, "RPBE": -22.9, "ωB97M-V": -17.3}, "spread_in_decades": 4.5}, {"celsius": 250, "log10_per_second": {"r²SCAN+rVV10": -7.6, "CCSD(T) on a cluster": -10.2, "HSE06-D3(BJ)": -8.0, "rev-vdW-DF2": -8.0, "RPBE": -12.3, "ωB97M-V": -9.1}, "spread_in_decades": 2.6}, {"celsius": 600, "log10_per_second": {"r²SCAN+rVV10": -3.8, "CCSD(T) on a cluster": -5.3, "HSE06-D3(BJ)": -4.0, "rev-vdW-DF2": -4.0, "RPBE": -6.6, "ωB97M-V": -4.7}, "spread_in_decades": 1.5}]}, {"of": "From the path's start over the saddle. The molecule can desorb instead, so this doesn't rank gases by how readily they react.", "rates": [{"celsius": 25, "log10_per_second": {"r²SCAN+rVV10": -8.9, "CCSD(T) on a cluster": -13.2, "HSE06-D3(BJ)": -8.7, "rev-vdW-DF2": -8.4, "RPBE": null, "ωB97M-V": -11.7}, "spread_in_decades": 4.8}, {"celsius": 250, "log10_per_second": {"r²SCAN+rVV10": -0.5, "CCSD(T) on a cluster": -2.9, "HSE06-D3(BJ)": -0.3, "rev-vdW-DF2": null, "RPBE": null, "ωB97M-V": -2.1}}]}, {"of": "Backwards from the path's end over the saddle.", "rates": [{"celsius": 25, "log10_per_second": {"r²SCAN+rVV10": -19.2, "CCSD(T) on a cluster": -23.8, "HSE06-D3(BJ)": -17.1, "rev-vdW-DF2": -17.4, "RPBE": -17.0, "ωB97M-V": -23.0}, "spread_in_decades": 6.7}, {"celsius": 250, "log10_per_second": {"r²SCAN+rVV10": -5.6, "CCSD(T) on a cluster": -8.2, "HSE06-D3(BJ)": -4.4, "rev-vdW-DF2": -4.6, "RPBE": -4.4, "ωB97M-V": -7.8}, "spread_in_decades": 3.8}, {"celsius": 600, "log10_per_second": {"r²SCAN+rVV10": 1.6, "CCSD(T) on a cluster": 0.0, "HSE06-D3(BJ)": 2.3, "rev-vdW-DF2": 2.2, "RPBE": 2.3, "ωB97M-V": 0.3}, "spread_in_decades": 2.3}]}]}, "notes": ["A separate search over sites and conformers found no product of this equation alone that lies more than 0.05 eV below this path's."], "states": {"about": "All of these are r²SCAN+rVV10's, unless a key names another method. An atom's number is its place in the cell, and a bonded neighbour is any atom within about 1.3 times the sum of the covalent radii, which at a saddle can be a mere contact. Energies count from the surface before the step, with any arriving gas far away. An imaginary wavenumber is from DFT's curvature along a direction that the optimiser's model gave, so its size is a lower limit. Stiff vibrations are the harmonic ones above 1300 cm⁻¹, of the atoms around the reacting bonds alone. Bader's charges are left out where their basins were doubtful, and on a slab with covalent bonds between like atoms, where their signs can mislead. Löwdin's are on another scale, and are too positive by the electrons that their orbitals miss, as their mean shows. A slab's gap and edges are those of the whole thin slab at its k-points, surface states and underside included, so they aren't the material's own. Those points omit Γ, so they can overstate even the slab's gap, and serve only to compare states. Where a molecule has no bound empty level, its LUMO is a state of its box. The dipole is the whole cell's, and is positive where its positive end is on top.", "in_order": [{"state": "the surface before the step", "is": "a minimum", "lengths_Å": {"Si49–Si48": 2.34}, "stiff_vibrations_per_cm": [2166], "bonded_neighbours_Å": {"Si48": "Si49 2.34, Si36 2.35, Si56 2.36, Si33 2.37", "Si49": "F81 1.60, F80 1.61, Si48 2.34, Si41 2.34"}, "loewdin_charges_e": {"Si48": -0.07, "Si49": 1.23, "mean of all atoms": 0.04}, "gap_eV": {"r²SCAN+rVV10": 1.71, "HSE06-D3(BJ)": 2.15}, "band_edges_from_the_vacuum_eV": {"r²SCAN+rVV10": {"highest_filled": -5.43, "lowest_empty": -3.72}, "HSE06-D3(BJ)": {"highest_filled": -5.69, "lowest_empty": -3.54}}, "dipole_e_Å": -0.1}, {"state": "the arriving gas", "is": "a molecule of H₂O", "lengths_Å": {"O83–H84": 0.96}, "stiff_vibrations_per_cm": [1643, 3811, 3912], "bonded_neighbours_Å": {"O83": "H84 0.96, H85 0.96", "H84": "O83 0.96"}, "loewdin_charges_e": {"O83": -0.73, "H84": 0.43, "mean of all atoms": 0.04}, "homo_lumo_gap_eV": {"r²SCAN+rVV10": 7.22, "HSE06-D3(BJ)": 7.97}}, {"state": "the path's start", "is": "a minimum", "energy_eV": -0.26, "lengths_Å": {"Si49–O83": 3.24, "Si48–H84": 4.07, "O83–H84": 0.96, "Si49–Si48": 2.35}, "stiff_vibrations_per_cm": [1617, 2192, 3776, 3881], "bonded_neighbours_Å": {"Si48": "Si49 2.35, Si56 2.36, Si36 2.36, Si33 2.38", "Si49": "F81 1.60, F80 1.61, Si41 2.34, Si48 2.35", "O83": "H84 0.96, H85 0.96", "H84": "O83 0.96"}, "loewdin_charges_e": {"Si48": -0.04, "Si49": 1.22, "O83": -0.71, "H84": 0.42, "mean of all atoms": 0.04}, "gap_eV": {"r²SCAN+rVV10": 1.71, "HSE06-D3(BJ)": 2.15}, "dipole_e_Å": 0.03}, {"state": "the saddle", "is": "a saddle", "energy_eV": 0.98, "lengths_Å": {"Si49–O83": 1.79, "Si48–H84": 2.11, "O83–H84": 1.02, "Si49–Si48": 3.24}, "angles_deg": {"H84–O83–Si49": 102, "Si48–Si49–O83": 67, "O83–H84–Si48": 148, "Si49–Si48–H84": 43}, "imaginary_wavenumber_per_cm": 174, "stiff_vibrations_per_cm": [1373, 2135, 2685, 3176], "bonded_neighbours_Å": {"Si48": "Si36 2.34, Si56 2.36, Si33 2.38", "Si49": "F81 1.58, F80 1.61, O83 1.79, Si41 2.32", "O83": "H85 0.99, H84 1.02, Si49 1.79", "H84": "O83 1.02"}, "loewdin_charges_e": {"Si48": -0.33, "Si49": 1.48, "O83": -0.57, "H84": 0.37, "mean of all atoms": 0.04}, "gap_eV": {"r²SCAN+rVV10": 1.31, "HSE06-D3(BJ)": 1.71}, "dipole_e_Å": 0.03}, {"state": "the path's end", "is": "a minimum", "energy_eV": -0.87, "lengths_Å": {"Si49–O83": 1.63, "Si48–H84": 1.49, "O83–H84": 2.38, "Si49–Si48": 3.7}, "stiff_vibrations_per_cm": [2150, 2170, 3724], "bonded_neighbours_Å": {"Si48": "H84 1.49, Si36 2.33, Si56 2.34, Si33 2.37", "Si49": "F81 1.59, F80 1.60, O83 1.63, Si41 2.34", "O83": "H85 0.97, Si49 1.63", "H84": "Si48 1.49"}, "loewdin_charges_e": {"Si48": 0.18, "Si49": 1.6, "O83": -0.75, "H84": -0.1, "mean of all atoms": 0.04}, "gap_eV": {"r²SCAN+rVV10": 1.8, "HSE06-D3(BJ)": 2.24}, "dipole_e_Å": -0.09}]}, "structures": {"about": "Positions in Å of the reacting groups and the atoms that hold them, with the vacuum along +z. The minima and saddles are r²SCAN+rVV10's. The slab is periodic in its plane, so two bonded atoms may be printed a cell apart.", "the path's start": "Si33 -0.04 5.43 12.47; Si36 2.75 2.77 12.32; Si41 4.16 6.77 13.68; Si48 1.37 4.02 13.77; Si49 2.66 5.56 15.00; Si56 0.51 2.18 14.97; F80 1.73 6.72 15.61; F81 3.32 4.91 16.29; O83 -0.16 5.09 16.54; H84 -0.97 4.86 17.00; H85 -0.05 6.04 16.68", "the saddle": "Si33 0.03 5.37 12.46; Si36 2.75 2.77 12.33; Si41 4.18 6.85 13.73; Si48 1.53 4.11 13.82; Si49 2.99 6.35 15.66; Si56 0.53 2.25 14.90; F80 2.96 7.78 16.38; F81 3.67 5.36 16.69; O83 1.27 6.09 16.08; H84 0.98 5.37 15.41; H85 0.68 6.89 16.11", "the path's end": "Si33 0.02 5.44 12.48; Si36 2.74 2.68 12.22; Si41 4.14 6.87 13.80; Si48 1.42 3.94 13.66; Si49 2.93 6.57 15.78; Si56 0.53 2.21 14.95; F80 2.97 8.03 16.43; F81 3.71 5.63 16.79; O83 1.34 6.16 15.80; H84 2.51 4.60 14.42; H85 0.78 6.79 16.27"}, "run_times": ["r²SCAN+rVV10 relaxation, with the learned potential PET-MAD choosing the steps, 11 runs (80 to 85 atoms): 23 to 116 s each on 16 vCPUs (AMD EPYC, Intel Xeon).", "r²SCAN+rVV10 single point, with a search for lower electronic states, 14 runs (80 to 85 atoms): 44 to 130 s each on 16 vCPUs (AMD EPYC, Intel Xeon).", "search for the lowest product with the learned potential PET-MAD and D3(BJ), 2 runs (82 to 85 atoms): 173 to 503 s each on 16 vCPUs (AMD EPYC, Intel Xeon).", "r²SCAN+rVV10 relaxation of a molecule in the DFT code, with the learned potential PET-MAD choosing the steps, 2 runs (2 to 3 atoms): 11 to 12 s each on 8 vCPUs (AMD EPYC).", "r²SCAN+rVV10 single point of a molecule in the DFT code, with a search for lower electronic states, 2 runs (2 to 3 atoms): 12 to 17 s each on 8 vCPUs (AMD EPYC).", "relaxations with the learned potential PET-MAD and D3(BJ) (82 atoms): 130 s on 8 vCPUs (AMD EPYC).", "search for the step's paths with the learned potential PET-MAD and D3(BJ) (85 atoms): 2,431 s on 16 vCPUs (AMD EPYC).", "starts for a second search with the learned potential PET-MAD and D3(BJ) (85 atoms): 330 s on 8 vCPUs (AMD EPYC).", "searches for saddles and their ends with a learned potential, and not DFT (85 atoms): 41 s on one shared H100.", "single points on a second search's paths with the learned potential PET-MAD and D3(BJ) (85 atoms): 48 s on 4 vCPUs (AMD EPYC).", "r²SCAN+rVV10 search for saddles and their ends in the DFT code, with the learned potential PET-MAD choosing the steps (85 atoms): 419 s on 16 vCPUs (AMD EPYC).", "first guesses at the step's saddles with the learned potential PET-MAD and D3(BJ) (85 atoms): 225 s on 16 vCPUs (AMD EPYC).", "relaxations with a learned potential, and not DFT (85 atoms): 44 s on one shared H100.", "checks of the proposed structures with the learned potential PET-MAD and D3(BJ) (85 atoms): 14 s on 8 vCPUs (AMD EPYC).", "rev-vdW-DF2 single point of a molecule in the DFT code, with a search for lower electronic states (3 atoms): 13 s on 8 vCPUs (AMD EPYC).", "RPBE single point of a molecule in the DFT code, with a search for lower electronic states (3 atoms): 6 s on 8 vCPUs (AMD EPYC).", "HSE06-D3(BJ) single point of a molecule in the DFT code, with a search for lower electronic states (3 atoms): 12 s on 8 vCPUs (AMD EPYC).", "ωB97M-V single point of a molecule in the DFT code, with a search for lower electronic states (3 atoms): 32 s on 8 vCPUs (AMD EPYC).", "rev-vdW-DF2 single point, with a search for lower electronic states (82 atoms): 33 s on 16 vCPUs (AMD EPYC).", "RPBE single point, with a search for lower electronic states (82 atoms): 25 s on 16 vCPUs (AMD EPYC).", "HSE06-D3(BJ) single point, with a search for lower electronic states (82 atoms): 17 s on one H200.", "ωB97M-V single point, with a search for lower electronic states (82 atoms): 39 s on one H200.", "rev-vdW-DF2 single points on 3 structures in the DFT code, with a search for lower electronic states (85 atoms): 106 s on 16 vCPUs (AMD EPYC).", "RPBE single points on 3 structures in the DFT code, with a search for lower electronic states (85 atoms): 88 s on 16 vCPUs (AMD EPYC).", "HSE06-D3(BJ) single points on 3 structures in the DFT code, with a search for lower electronic states (85 atoms): 47 s on one H200.", "ωB97M-V single points on 3 structures in the DFT code, with a search for lower electronic states (85 atoms): 112 s on one H200.", "r²SCAN+rVV10 force constants by finite differences in the DFT code, 4 runs (82 to 85 atoms): 487 to 738 s each on 16 vCPUs (AMD EPYC).", "r²SCAN+rVV10 force constants by finite differences in the DFT code (3 atoms): 34 s on 8 vCPUs (AMD EPYC).", "single points of a molecule or a capped cluster in HSE06-D3(BJ), ωB97M-V, r²SCAN+rVV10, in a triple-zeta basis, in the DFT code, 5 runs (3 to 23 atoms): 4 to 34 s each on 8 vCPUs (AMD EPYC).", "CCSD(T) of a molecule or a capped cluster in a triple-zeta basis, with MP2 in a quadruple-zeta one, in the DFT code, 4 runs (20 to 23 atoms): 167 to 275 s each on 16 vCPUs (Intel Xeon).", "CCSD(T) of a molecule or a capped cluster in a triple-zeta basis, with MP2 in a quadruple-zeta one, in the DFT code (3 atoms): 4 s on 8 vCPUs (AMD EPYC)."]}